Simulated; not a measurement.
{"formula": "La2Mn3Cu9P7", "space_group": "P-6", "property": "electric field gradients and quadrupole couplings", "method": {"name": "r²SCAN", "program": "dft", "known_error": "In our tests on 74 crystals, none a known magnet or with a U, 83 quadrupole couplings lay typically 10% from the measured ones, but small ones can be far off, and in four salts with nearly degenerate d orbitals Fe's Mössbauer splittings were mostly 1.6 to 3 times too large."}, "notes": ["The gradients are for atoms at rest. Vzz is the tensor's principal value of largest size. A coupling is the size of eQVzz/h, for the isotope's tabulated quadrupole moment Q (Stone, IAEA, INDC(NDS)-0833, 2021). A site's number counts its element's sites in the structure's order.", "The remaining notes are on the crystal's structure and ground state.", "r²SCAN can give a metal moments that are too large, or that the real one lacks, and can choose the wrong order."], "caution": "Some of these results are doubtful; see the notes after them.", "structure": {"cell": {"a": 9.596, "c": 3.894}, "sites": [["La", "1a", 0, 0, 0], ["La", "1d", "1/3", "2/3", 0.5], ["Mn", "3j", 0.4497, 0.212, 0], ["Cu", "3j", 0.0888, 0.7098, 0], ["Cu", "3k", 0.0345, 0.2811, 0.5], ["Cu", "3k", 0.5078, 0.4532, 0.5], ["P", "1f", "2/3", "1/3", 0.5], ["P", "3j", 0.076, 0.4464, 0], ["P", "3k", 0.2517, 0.2195, 0.5]], "relaxed_in": "r²SCAN", "starting_structure": "a measured one from the Crystallography Open Database"}, "values": {"sites": {"La1": {"Vzz_1e21_V_per_m2": -5.84, "asymmetry": 0.06, "isotope": "139La", "quadrupole_coupling_size_MHz": 29.1, "highest_NQR_line_MHz": 6.23}, "La2": {"Vzz_1e21_V_per_m2": -3.34, "asymmetry": 0.11, "isotope": "139La", "quadrupole_coupling_size_MHz": 16.6, "highest_NQR_line_MHz": 3.56}, "Mn": {"Vzz_1e21_V_per_m2": -1.61, "asymmetry": 0.39, "isotope": "55Mn", "quadrupole_coupling_size_MHz": 12.9, "highest_NQR_line_MHz": 3.75}, "Cu1": {"Vzz_1e21_V_per_m2": 0.62, "asymmetry": 0.99, "isotope": "63Cu", "quadrupole_coupling_size_MHz": 3.3, "highest_NQR_line_MHz": 1.9}, "Cu2": {"Vzz_1e21_V_per_m2": -1.67, "asymmetry": 0.29, "Vzz_axis": "at right angles to c (towards a neighbouring Cu)", "isotope": "63Cu", "quadrupole_coupling_size_MHz": 8.9, "highest_NQR_line_MHz": 4.51}, "Cu3": {"Vzz_1e21_V_per_m2": 1.83, "asymmetry": 0.79, "Vzz_axis": "along c", "isotope": "63Cu", "quadrupole_coupling_size_MHz": 9.76, "highest_NQR_line_MHz": 5.37}, "P1": {"Vzz_1e21_V_per_m2": 0.31, "asymmetry": 0.92}, "P2": {"Vzz_1e21_V_per_m2": -3.78, "asymmetry": 0.69}, "P3": {"Vzz_1e21_V_per_m2": 2.7, "asymmetry": 0.5}}}, "ground_state": {"method": "r²SCAN", "program": "dft", "energy_above_hull_meV_per_atom": 0, "magnetic_order": "ferrimagnetic", "kind_of_order_is_decided_in_this_method": false}, "notes_on_the_results": {"notes": ["By Löwdin's projections, Cu1's d orbitals hold 9.73 electrons, and dxy + dx²−y² − (dxz + dyz)/2 − dz² is −0.02, with z along the axis of Vzz; Cu2's d orbitals hold 9.74 electrons, and dxy + dx²−y² − (dxz + dyz)/2 − dz² is −0.01, with z along the axis of Vzz; Cu3's d orbitals hold 9.73 electrons, and dxy + dx²−y² − (dxz + dyz)/2 − dz² is −0.02, with z along the axis of Vzz. These counts move charge from anions to cations, so they compare only between sites with like neighbours, and to about 0.03 electron. A positive imbalance makes Vzz more positive, but uneven p orbitals, which aren't counted, often outweigh it.", "At La1, La2, Mn, P1, P2 and P3, a coarser mesh of k-points may change the gradient by up to a quarter, or by 0.04 × 10²¹ V/m² where it is small.", "The gradients are those of the magnetic state, whose order, uneven filling of the orbitals or slight distortion can give a site a gradient or an asymmetry that the structure's symmetry forbids. Where it makes a site's atoms differ, the largest is given. Vzz runs from ±0.53 to 0.62 at Cu1, from −1.67 to −1.53 at Cu2, from +1.73 to +1.83 at Cu3, from −1.61 to −1.49 at Mn, from −3.78 to −3.53 at P2 and from +2.51 to +2.70 at P3. An NQR line leaves out the hyperfine field of that order, which would split it.", "Where the asymmetry is near 1, Vzz's sign and axis say little.", "The remaining notes are on the crystal's structure and ground state.", "The magnetic order is undecided, since the lowest states are too close to rank with confidence.", "A non-collinear magnetic order, of which none was calculated, is likely to be lower.", "In its magnetic order, a distortion shifts atoms by up to 0.03 Å, which is averaged out in the structure that is given."]}, "run_times": {"this_property": ["r²SCAN single point with electric field gradients, 2 runs (21 atoms, spin-polarised): 2.3 min (270 k-points) and 5.5 min (624 k-points) on 16 vCPUs (AMD EPYC).", "r²SCAN single point (21 atoms, 468 k-points, spin-polarised): 5.2 min on 16 vCPUs (AMD EPYC).", "Together these used 3.5 vCPU-hours."]}}